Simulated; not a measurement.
{"formula": "CaAgBi", "space_group": "P6_3/mmc", "property": "plasma frequency and Fermi velocity", "method": {"name": "r²SCAN+rVV10", "program": "The DFT code and BoltzTraP2 26.3.1", "known_error": "In our tests on 28 metals, its plasma frequencies missed the measured ones by 13% in the median and were mostly too high, most of all in the magnets Fe and FeSn, at 1.7 and 2.6 times the measured."}, "notes": ["BoltzTraP2 interpolated the bands from 4607 irreducible k-points. The sums over the Fermi surface are at 300 K, without spin–orbit coupling. The plasma frequency is Drude's, unscreened. All electrons are taken to have one mean free path λ, which isn't calculated. Correlations that make electrons heavier are left out.", "The remaining notes are on the crystal's structure and ground state.", "A real form can lie above another if it is made at high pressure or temperature. DFT can also misrank two forms, as r²SCAN puts rutile above anatase, and hcp Co above bcc."], "caution": "Some of these results are doubtful; see the notes after them.", "structure": {"cell": {"a": 4.82, "c": 7.96}, "sites": [["Ca", "2a", 0, 0, 0], ["Ag", "2c", "1/3", "2/3", 0.25], ["Bi", "2d", "1/3", "2/3", 0.75]], "relaxed_in": "r²SCAN+rVV10", "starting_structure": "a calculated one from the Materials Project"}, "values": {"plasma_frequency_eV": 0.78, "rms_fermi_velocity_1e5_m_per_s": 3.82, "resistivity_times_mean_free_path_1e-16_ohm_m2": 350, "lowest_plasma_frequency_eV": 0.44, "highest_plasma_frequency_eV": 0.9, "resistivity_times_mean_free_path_along_best_axis_1e-16_ohm_m2": 272, "resistivity_times_mean_free_path_along_worst_axis_1e-16_ohm_m2": 822}, "ground_state": {"method": "r²SCAN+rVV10", "program": "dft", "energy_above_hull_meV_per_atom": 44, "magnetic_order": "none"}, "notes_on_the_results": {"notes": ["The plasma frequency is 0.90 eV in the ab plane and 0.44 along c, with a root mean square of 0.78. On their own k-mesh, these sums have 0.042 states per eV and atom at the Fermi level.", "The resistivity times λ is 272 × 10⁻¹⁶ Ω m² in the ab plane and 822 along c, with a harmonic mean of 350.", "In this method it has few carriers, whose number rests on a slight overlap of the bands, so these figures are only rough.", "The remaining notes are on the crystal's structure and ground state.", "The crystal lies 44 meV per atom above another structure of this formula, one from the Materials Project in space group P6_3mc.", "The ground state's bands, in r²SCAN+rVV10, touch or overlap only slightly, and that functional can close a real gap.", "Spin–orbit coupling takes the ground state's density of states at the Fermi level from 0.04 to 0.08 per eV per atom."]}, "run_times": {"this_property": ["r²SCAN+rVV10 single point with band energies, 2 runs (6 atoms, 320 k-points): 10 s (bands at 56 k-points) and 12 s (bands at 120 k-points) on 4 vCPUs (AMD EPYC).", "r²SCAN+rVV10 single point with band energies, 11 runs (6 atoms, 320 k-points): from 6 s (bands at 320 k-points) to 21 s (bands at 1,680 k-points) on 16 vCPUs (AMD EPYC), summing to 2.3 min.", "BoltzTraP2, band interpolation and Boltzmann transport, 5 runs (6 atoms, 4 bands): from 3 s (56 irreducible k-points) to 29 s (1,680 irreducible k-points) on 4 vCPUs (AMD EPYC), summing to 46 s.", "BoltzTraP2, band interpolation and Boltzmann transport (6 atoms, 4 bands, 4,607 irreducible k-points): 2.3 min on 32 vCPUs (AMD EPYC).", "Together these used 1.9 vCPU-hours."]}}